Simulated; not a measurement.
{"material": "VRh₃ on GaN(000-1)", "family": "contacts to nitride semiconductors", "design": {"semiconductor": "GaN", "face": "(000-1)", "contact": "VRh3"}, "name": "VRh₃ on GaN(000-1)", "semiconductor": "GaN", "semiconductor_face": "(000-1)", "contact": "VRh3", "contact_structure": "relaxed from COD 1523066", "contact_space_group": "Pm-3m", "spin": "none, so any magnetic order is left out", "terminating_element": null, "segregated_element": null, "method": "Periodic cells of alternating semiconductor and contact, each with two interfaces and its own orientation of the contact, which takes the strain. The learned potential PET-MAD chose each cell's endings and arrangement. Our DFT code then relaxed all but the semiconductor's middle in r²SCAN (PAW, 480 eV). A barrier joins r²SCAN's Fermi level to the bulk's HSE06 band edges through the electrostatic potential in that middle, with spin–orbit coupling in the valence edge. It is the named face's, and the interface energy is the mean of that face's and the opposite one's. The interface energy is against the bulk semiconductor and the strained contact, whose strain energy is the learned potential's, at the chemical potentials given, which are in the middle of any range that is left free, and against the pure element for any added atoms. That with no reservoir has each cell at the potentials that favour it least, of those that the two crystals allow. A relaxation has settled once its forces are under 0.12 eV/Å and the next step promises under 0.03 eV, or once they are under 0.35 eV/Å and two steps have gained under 0.03 eV.", "check_against_measurements": {"summary": "This method failed its comparison with measurements on such contacts. Against published electron barriers of 13 contacts on GaN and AlN, it was 1.16 eV off (root mean square), though studies of n-type and p-type layers differ by more than that among themselves. Within one study, the difference between two contacts was 1.00 eV off, which is worse than the 0.42 eV of predicting none. AlGaN₂, BN, most compounds and interface energies are unchecked. That comparison came before the search was made to favour stoichiometric faces, and a rerun of most of its cases was still worse than predicting none. The calculated gaps of GaN and AlN are 3.15 and 5.61 eV, against a measured 3.43 (Liu et al., MRS Proceedings) and 6.02 (Physical Review B 82, 075208, 2010). So these values are this method's, and aren't known to be a real contact's.", "properties": {}}, "notes": ["on this polar face the barrier is rough, as the potential's slope in the semiconductor's middle is followed in a straight line to the face", "every interface is clean and at 0 K; the search lets the outer 3 to 4 Å of each crystal mix, which for a reactive metal can take up most or all of the contact, as that may be only 11 Å thick", "the search is short and can miss the lowest arrangement, and the barriers have no image lowering or band bending", "the k-mesh is shifted to leave out the zone's centre, so states at a band's very edge aren't sampled; a negative barrier means that the Fermi level lies in the band, and its size is rough", "VASP supplied the band edges' small steps from the k-mesh to the true extrema, and the spin–orbit shift", "in choosing the cells, any more or less N than a stoichiometric face has was priced at whichever end of the semiconductor's range of chemical potentials favours it least", "the search could add or remove outer atoms, so the element that meets the contact needn't be the one that usually ends this face"], "electron_barrier_eV": 1.0, "hole_barrier_eV": 2.16, "hse06_band_gap_eV": 3.15, "interface_energy_J_per_m2": 1.23, "interface_energy_with_no_reservoir_J_per_m2": 1.91, "values_are": "means over the cells", "cells_without_a_result": 0, "barrier_standard_error_eV": 0.42, "barrier_standard_error_is": "from these cells' scatter", "chemical_potentials_against_the_elements_eV": {"Ga": -0.65, "N": -0.65, "V": -0.83, "Rh": -0.28}, "cells": [{"contact_face": "(100)", "contact_strains_percent": [3.5, -0.4], "area_angstrom2": 44.0, "formula": "Ga50N45Rh33V9", "electron_barrier_eV": 0.57, "hole_barrier_eV": 2.58, "interface_energy_J_per_m2": 1.14, "rough_electron_barrier_at_the_opposite_face_eV": 1.4, "k_mesh": [6, 4, 1], "largest_force_eV_per_angstrom": 0.084, "relaxation_settled": true, "thickest_mixed_layer_angstrom": 0.0, "contact_atoms": 42, "contact_atoms_over_3.6_angstrom_from_the_semiconductors": 27, "structure_from_the_learned_potential": {"lattice_angstrom": [[4.783, 2.761, 0.0], [-6.377, 5.523, 0.0], [-0.503, -0.918, 38.33]], "species": ["Rh", "Rh", "Rh", "V", "V", "V", "Rh", "Rh", "Rh", "Rh", "Rh", "Rh", "Ga", "Ga", "Ga", "Ga", "Ga", "N", "N", "N", "N", "N", "Ga", "Ga", "Ga", "Ga", "Ga", "N", "N", "N", "N", "N", "Ga", "Ga", "Ga", "Ga", "Ga", "N", "N", "N", "N", "N", "Ga", "Ga", "Ga", "Ga", "Ga", "N", "N", "N", "N", "N", "Ga", "Ga", "Ga", "Ga", "Ga", "N", "N", "N", "N", "N", "Ga", "Ga", "Ga", "Ga", "Ga", "N", "N", "N", "N", "N", "Ga", "Ga", "Ga", "Ga", "Ga", "N", "N", "N", "N", "N", "Ga", "Ga", "Ga", "Ga", "Ga", "N", "N", "N", "N", "N", "Ga", "Ga", "Ga", "Ga", "Ga", "N", "N", "N", "N", "N", "Ga", "Ga", "Ga", "Ga", "Ga", "Rh", "Rh", "Rh", "Rh", "Rh", "Rh", "V", "V", "V", "Rh", "Rh", "Rh", "Rh", "Rh", "Rh", "Rh", "Rh", "Rh", "V", "V", "V", "Rh", "Rh", "Rh", "Rh", "Rh", "Rh", "Rh", "Rh", "Rh"], "cartesian_positions_angstrom": [[1.517, 2.739, -14.755], [-1.082, 7.351, -14.721], [-2.16, 3.708, -14.72], [0.218, 5.039, -14.69], [-3.508, 5.988, -14.687], [-0.794, 1.401, -14.617], [2.06, 4.584, -12.989], [3.389, 2.284, -12.986], [-4.024, 4.141, -12.943], [-1.632, 5.519, -12.939], [1.008, 0.91, -12.948], [-0.316, 3.208, -12.944], [1.609, 2.765, -10.826], [0.003, 5.516, -10.74], [-1.594, 8.263, -10.732], [-3.189, 5.52, -10.736], [-1.61, 2.765, -10.728], [0.012, 3.679, -10.07], [1.602, 0.924, -10.07], [3.192, 3.679, -10.059], [-1.595, 6.435, -10.039], [-3.192, 3.677, -10.036], [0.006, 3.676, -8.102], [1.595, 0.923, -8.102], [3.186, 3.677, -8.102], [-1.594, 6.437, -8.081], [-3.191, 3.679, -8.08], [0.002, -0.001, -7.467], [-1.591, 2.758, -7.467], [-0.001, 5.514, -7.458], [-3.193, 5.521, -7.458], [1.595, 2.758, -7.464], [-3.19, 5.523, -5.503], [-1.592, 2.76, -5.509], [0.001, 5.519, -5.502], [0.001, 0.0, -5.509], [1.596, 2.761, -5.508], [-4.784, 6.443, -4.871], [-3.188, 3.68, -4.873], [-1.594, 6.442, -4.873], [3.189, 3.68, -4.872], [0.0, 3.678, -4.871], [-4.783, 6.443, -2.917], [-3.188, 3.682, -2.917], [-1.594, 6.443, -2.917], [3.188, 3.682, -2.917], [0.0, 3.682, -2.917], [-3.188, 5.522, -2.277], [-1.594, 2.761, -2.277], [0.0, 5.522, -2.277], [0.0, 0.0, -2.277], [1.594, 2.761, -2.277], [-3.188, 5.522, -0.32], [-1.594, 2.761, -0.32], [0.0, 5.522, -0.32], [0.0, 0.0, -0.32], [1.594, 2.761, -0.32], [-4.783, 6.443, 0.32], [-3.188, 3.682, 0.32], [-1.594, 6.443, 0.32], [3.188, 3.682, 0.32], [0.0, 3.682, 0.32], [-4.783, 6.443, 2.277], [-3.188, 3.682, 2.277], [-1.594, 6.443, 2.277], [3.188, 3.682, 2.277], [0.0, 3.682, 2.277], [-3.188, 5.522, 2.917], [-1.594, 2.761, 2.917], [0.0, 5.522, 2.917], [0.0, 0.0, 2.917], [1.594, 2.761, 2.917], [-3.188, 5.525, 4.859], [-1.596, 2.766, 4.86], [0.0, 5.529, 4.863], [0.004, 0.001, 4.863], [1.595, 2.761, 4.86], [-4.779, 6.443, 5.517], [-3.188, 3.688, 5.517], [-1.599, 6.442, 5.516], [3.19, 3.683, 5.502], [-0.0, 3.685, 5.502], [3.193, 3.683, 7.437], [-0.0, 3.691, 7.437], [-1.609, 6.438, 7.458], [-4.774, 6.442, 7.46], [-3.188, 3.696, 7.46], [1.592, 2.772, 8.088], [-1.59, 2.759, 8.088], [-1.59, 8.281, 8.092], [-0.003, 5.533, 8.092], [-3.195, 5.522, 8.169], [-1.569, 2.744, 10.015], [1.586, 2.801, 10.015], [-0.001, 5.549, 10.018], [-6.36, 5.517, 10.017], [-3.2, 5.522, 10.14], [-0.021, 3.723, 10.674], [3.209, 3.651, 10.673], [-1.585, 6.454, 10.723], [-3.163, 3.627, 10.719], [1.555, 0.979, 10.718], [3.346, 3.342, 12.604], [-0.22, 3.999, 12.605], [1.273, 1.4, 12.616], [-2.939, 3.174, 12.617], [-1.582, 6.457, 12.684], [1.572, 3.688, 14.258], [-0.81, 2.291, 14.254], [-3.442, 6.914, 14.375], [-2.115, 4.622, 14.374], [0.225, 5.979, 14.411], [-5.877, 5.5, 14.406], [-3.984, 5.069, 16.11], [-0.3, 4.136, 16.136], [3.433, 3.21, 16.136], [1.029, 1.887, 16.162], [-2.635, 2.726, 16.163], [-1.629, 6.434, 16.233], [-2.149, 4.588, 18.044], [1.581, 3.683, 18.048], [-5.86, 5.533, 18.036], [-3.482, 6.905, 18.042], [0.256, 5.977, 18.029], [-0.809, 2.302, 18.059], [-4.0, 5.065, 19.9], [-0.26, 4.148, 19.899], [3.424, 3.209, 19.89], [-1.613, 6.442, 19.881], [-2.685, 2.754, 19.892], [1.054, 1.845, 19.894], [-2.138, 4.605, 21.725], [1.576, 3.683, 21.75], [-5.864, 5.516, 21.723], [-3.467, 6.898, 21.744], [0.253, 5.984, 21.732], [-0.82, 2.3, 21.724]]}, "structure_relaxed_in_r2scan": {"lattice_angstrom": [[4.783, 2.761, 0.0], [-6.377, 5.523, 0.0], [-0.556, -0.954, 38.332]], "species": ["Rh", "Rh", "Rh", "V", "V", "V", "Rh", "Rh", "Rh", "Rh", "Rh", "Rh", "Ga", "Ga", "Ga", "Ga", "Ga", "N", "N", "N", "N", "N", "Ga", "Ga", "Ga", "Ga", "Ga", "N", "N", "N", "N", "N", "Ga", "Ga", "Ga", "Ga", "Ga", "N", "N", "N", "N", "N", "Ga", "Ga", "Ga", "Ga", "Ga", "N", "N", "N", "N", "N", "Ga", "Ga", "Ga", "Ga", "Ga", "N", "N", "N", "N", "N", "Ga", "Ga", "Ga", "Ga", "Ga", "N", "N", "N", "N", "N", "Ga", "Ga", "Ga", "Ga", "Ga", "N", "N", "N", "N", "N", "Ga", "Ga", "Ga", "Ga", "Ga", "N", "N", "N", "N", "N", "Ga", "Ga", "Ga", "Ga", "Ga", "N", "N", "N", "N", "N", "Ga", "Ga", "Ga", "Ga", "Ga", "Rh", "Rh", "Rh", "Rh", "Rh", "Rh", "V", "V", "V", "Rh", "Rh", "Rh", "Rh", "Rh", "Rh", "Rh", "Rh", "Rh", "V", "V", "V", "Rh", "Rh", "Rh", "Rh", "Rh", "Rh", "Rh", "Rh", "Rh"], "cartesian_positions_angstrom": [[1.562, 2.77, -14.743], [-1.011, 7.399, -14.704], [-2.093, 3.742, -14.702], [0.262, 5.072, -14.681], [-3.458, 6.021, -14.678], [-0.733, 1.444, -14.544], [2.122, 4.617, -12.976], [3.445, 2.333, -12.971], [-3.967, 4.172, -12.914], [-1.588, 5.565, -12.918], [1.086, 0.961, -12.898], [-0.238, 3.263, -12.883], [1.614, 2.768, -10.839], [-0.011, 5.526, -10.748], [-1.619, 8.25, -10.744], [-3.19, 5.504, -10.742], [-1.638, 2.749, -10.738], [-0.002, 3.676, -10.094], [1.592, 0.916, -10.09], [3.181, 3.674, -10.042], [-1.608, 6.427, -10.029], [-3.208, 3.671, -10.024], [-0.007, 3.67, -8.121], [1.582, 0.917, -8.12], [3.174, 3.671, -8.102], [-1.606, 6.428, -8.084], [-3.206, 3.674, -8.081], [-0.007, -0.006, -7.464], [-1.6, 2.755, -7.464], [-0.012, 5.504, -7.455], [-3.208, 5.519, -7.455], [1.58, 2.751, -7.466], [-3.198, 5.52, -5.505], [-1.597, 2.757, -5.51], [-0.006, 5.513, -5.504], [-0.004, -0.003, -5.511], [1.587, 2.756, -5.512], [-4.79, 6.441, -4.866], [-3.193, 3.677, -4.869], [-1.6, 6.44, -4.868], [3.182, 3.677, -4.87], [-0.005, 3.675, -4.865], [-4.783, 6.443, -2.917], [-3.188, 3.682, -2.917], [-1.594, 6.443, -2.917], [3.188, 3.682, -2.917], [0.0, 3.682, -2.917], [-3.188, 5.522, -2.277], [-1.594, 2.761, -2.277], [0.0, 5.522, -2.277], [0.0, 0.0, -2.277], [1.594, 2.761, -2.277], [-3.188, 5.522, -0.32], [-1.594, 2.761, -0.32], [0.0, 5.522, -0.32], [0.0, 0.0, -0.32], [1.594, 2.761, -0.32], [-4.783, 6.443, 0.32], [-3.188, 3.682, 0.32], [-1.594, 6.443, 0.32], [3.188, 3.682, 0.32], [0.0, 3.682, 0.32], [-4.783, 6.443, 2.277], [-3.188, 3.682, 2.277], [-1.594, 6.443, 2.277], [3.188, 3.682, 2.277], [0.0, 3.682, 2.277], [-3.188, 5.522, 2.917], [-1.594, 2.761, 2.917], [0.0, 5.522, 2.917], [0.0, 0.0, 2.917], [1.594, 2.761, 2.917], [-3.19, 5.523, 4.863], [-1.597, 2.764, 4.863], [-0.001, 5.527, 4.866], [0.002, 0.0, 4.866], [1.594, 2.76, 4.863], [-4.78, 6.443, 5.514], [-3.189, 3.686, 5.515], [-1.599, 6.442, 5.511], [3.189, 3.683, 5.5], [-0.0, 3.685, 5.5], [3.191, 3.682, 7.442], [-0.002, 3.689, 7.442], [-1.607, 6.439, 7.458], [-4.777, 6.443, 7.465], [-3.189, 3.692, 7.465], [1.591, 2.773, 8.084], [-1.589, 2.758, 8.084], [-1.593, 8.281, 8.087], [-0.005, 5.53, 8.087], [-3.193, 5.523, 8.148], [-1.567, 2.741, 10.024], [1.586, 2.802, 10.024], [-0.011, 5.54, 10.027], [-6.372, 5.512, 10.027], [-3.195, 5.524, 10.126], [-0.019, 3.717, 10.674], [3.204, 3.655, 10.675], [-1.588, 6.452, 10.721], [-3.168, 3.636, 10.682], [1.56, 0.969, 10.682], [3.327, 3.404, 12.63], [-0.175, 3.95, 12.629], [1.351, 1.289, 12.592], [-2.991, 3.303, 12.592], [-1.59, 6.452, 12.698], [1.578, 3.681, 14.33], [-0.811, 2.298, 14.328], [-3.441, 6.906, 14.387], [-2.123, 4.622, 14.394], [0.226, 5.978, 14.397], [-5.873, 5.501, 14.404], [-3.994, 5.062, 16.101], [-0.291, 4.152, 16.146], [3.444, 3.209, 16.144], [1.036, 1.87, 16.17], [-2.652, 2.733, 16.172], [-1.611, 6.44, 16.221], [-2.14, 4.594, 18.062], [1.58, 3.68, 18.07], [-5.859, 5.53, 18.063], [-3.477, 6.905, 18.056], [0.256, 5.976, 18.052], [-0.81, 2.299, 18.068], [-3.996, 5.065, 19.911], [-0.265, 4.144, 19.905], [3.434, 3.219, 19.894], [-1.613, 6.444, 19.9], [-2.676, 2.756, 19.904], [1.056, 1.843, 19.911], [-2.137, 4.608, 21.749], [1.577, 3.684, 21.769], [-5.854, 5.515, 21.742], [-3.466, 6.895, 21.773], [0.257, 5.979, 21.757], [-0.818, 2.304, 21.753]]}}, {"contact_face": "(111)", "contact_strains_percent": [3.5, 3.5], "area_angstrom2": 26.4, "formula": "Ga26N24Rh22V7", "electron_barrier_eV": 1.42, "hole_barrier_eV": 1.73, "interface_energy_J_per_m2": 1.31, "rough_electron_barrier_at_the_opposite_face_eV": 1.7, "k_mesh": [6, 6, 1], "largest_force_eV_per_angstrom": 0.097, "relaxation_settled": true, "thickest_mixed_layer_angstrom": 0.0, "contact_atoms": 29, "contact_atoms_over_3.6_angstrom_from_the_semiconductors": 21, "structure_from_the_learned_potential": {"lattice_angstrom": [[4.783, 2.761, 0.0], [-4.783, 2.761, 0.0], [-1.335, -0.795, 37.863]], "species": ["V", "Rh", "Rh", "Rh", "Rh", "Rh", "Rh", "V", "N", "Ga", "Ga", "Ga", "N", "N", "Ga", "Ga", "Ga", "N", "N", "N", "Ga", "Ga", "Ga", "N", "N", "N", "Ga", "Ga", "Ga", "N", "N", "N", "Ga", "Ga", "Ga", "N", "N", "N", "Ga", "Ga", "Ga", "N", "N", "N", "Ga", "Ga", "Ga", "N", "N", "N", "Ga", "Ga", "Ga", "N", "N", "N", "Ga", "Ga", "Rh", "Rh", "Rh", "Rh", "V", "Rh", "Rh", "Rh", "V", "V", "Rh", "Rh", "Rh", "V", "Rh", "Rh", "Rh", "V", "Rh", "Rh", "Rh"], "cartesian_positions_angstrom": [[-3.215, 3.687, -15.048], [1.574, 3.586, -15.183], [-0.738, 5.1, -15.195], [-0.888, 2.343, -15.19], [0.699, 2.224, -13.063], [-3.899, 2.272, -13.069], [-1.641, 3.787, -13.07], [3.183, 3.685, -13.196], [3.189, 3.678, -10.114], [-4.756, 2.768, -10.732], [1.592, 2.731, -10.739], [-1.611, 2.774, -10.737], [0.002, 3.678, -10.056], [1.597, 0.916, -9.999], [0.0, 3.678, -8.099], [1.595, 0.917, -8.07], [-1.595, 0.918, -8.115], [1.598, 2.766, -7.462], [-1.589, 2.75, -7.462], [-0.01, 5.519, -7.464], [-1.591, 2.757, -5.506], [-0.003, -0.001, -5.507], [1.596, 2.764, -5.506], [-3.188, 3.68, -4.876], [3.188, 3.68, -4.869], [0.0, 3.681, -4.872], [-3.188, 3.682, -2.917], [3.188, 3.682, -2.917], [0.0, 3.682, -2.917], [-1.594, 2.761, -2.277], [0.0, 0.0, -2.277], [1.594, 2.761, -2.277], [-1.594, 2.761, -0.32], [0.0, 0.0, -0.32], [1.594, 2.761, -0.32], [-3.188, 3.682, 0.32], [3.188, 3.682, 0.32], [0.0, 3.682, 0.32], [-3.188, 3.682, 2.277], [3.188, 3.682, 2.277], [0.0, 3.682, 2.277], [-1.594, 2.761, 2.917], [0.0, 0.0, 2.917], [1.594, 2.761, 2.917], [-1.594, 2.76, 4.864], [-0.003, 0.005, 4.865], [1.598, 2.766, 4.866], [-3.188, 3.682, 5.503], [3.189, 3.685, 5.524], [-0.002, 3.685, 5.5], [1.604, 0.945, 7.447], [0.022, 3.678, 7.444], [3.174, 3.679, 7.484], [1.602, 2.769, 8.093], [-4.778, 2.76, 8.084], [-1.592, 2.772, 8.092], [-1.501, 2.889, 10.015], [-4.639, 2.775, 10.004], [1.055, 2.45, 10.124], [-3.022, 2.927, 11.919], [-0.565, 4.212, 11.952], [-0.649, 1.485, 12.015], [1.983, 2.981, 12.081], [1.084, 4.263, 14.097], [1.042, 1.487, 14.128], [3.483, 2.798, 14.173], [-1.465, 2.882, 14.07], [-4.494, 2.913, 16.26], [-2.206, 4.244, 16.285], [0.225, 2.912, 16.232], [-2.137, 1.481, 16.257], [1.789, 2.895, 18.422], [-0.518, 1.512, 18.385], [-2.94, 2.828, 18.417], [-0.577, 4.272, 18.394], [-1.327, 2.889, 20.478], [0.972, 4.227, 20.543], [3.414, 2.949, 20.52], [1.089, 1.477, 20.532]]}, "structure_relaxed_in_r2scan": {"lattice_angstrom": [[4.783, 2.761, 0.0], [-4.783, 2.761, 0.0], [-1.352, -0.801, 37.884]], "species": ["V", "Rh", "Rh", "Rh", "Rh", "Rh", "Rh", "V", "N", "Ga", "Ga", "Ga", "N", "N", "Ga", "Ga", "Ga", "N", "N", "N", "Ga", "Ga", "Ga", "N", "N", "N", "Ga", "Ga", "Ga", "N", "N", "N", "Ga", "Ga", "Ga", "N", "N", "N", "Ga", "Ga", "Ga", "N", "N", "N", "Ga", "Ga", "Ga", "N", "N", "N", "Ga", "Ga", "Ga", "N", "N", "N", "Ga", "Ga", "Rh", "Rh", "Rh", "Rh", "V", "Rh", "Rh", "Rh", "V", "V", "Rh", "Rh", "Rh", "V", "Rh", "Rh", "Rh", "V", "Rh", "Rh", "Rh"], "cartesian_positions_angstrom": [[-3.245, 3.671, -15.033], [1.58, 3.637, -15.192], [-0.786, 5.072, -15.206], [-0.849, 2.315, -15.209], [0.736, 2.252, -13.079], [-3.966, 2.291, -13.08], [-1.649, 3.723, -13.089], [3.21, 3.7, -13.221], [3.19, 3.682, -10.1], [-4.756, 2.774, -10.734], [1.595, 2.733, -10.747], [-1.614, 2.777, -10.742], [0.003, 3.681, -10.058], [1.598, 0.921, -9.995], [0.002, 3.68, -8.105], [1.596, 0.92, -8.076], [-1.593, 0.92, -8.12], [1.6, 2.77, -7.457], [-1.587, 2.753, -7.457], [-0.009, 5.521, -7.458], [-1.591, 2.757, -5.508], [-0.004, -0.001, -5.508], [1.597, 2.766, -5.508], [-3.188, 3.682, -4.872], [3.19, 3.681, -4.863], [0.0, 3.681, -4.867], [-3.188, 3.682, -2.917], [3.188, 3.682, -2.917], [0.0, 3.682, -2.917], [-1.594, 2.761, -2.277], [0.0, 0.0, -2.277], [1.594, 2.761, -2.277], [-1.594, 2.761, -0.32], [0.0, 0.0, -0.32], [1.594, 2.761, -0.32], [-3.188, 3.682, 0.32], [3.188, 3.682, 0.32], [0.0, 3.682, 0.32], [-3.188, 3.682, 2.277], [3.188, 3.682, 2.277], [0.0, 3.682, 2.277], [-1.594, 2.761, 2.917], [0.0, 0.0, 2.917], [1.594, 2.761, 2.917], [-1.592, 2.76, 4.867], [-0.001, 0.005, 4.87], [1.6, 2.765, 4.872], [-3.184, 3.68, 5.498], [3.193, 3.687, 5.52], [-0.001, 3.686, 5.497], [1.606, 0.948, 7.45], [0.026, 3.679, 7.448], [3.175, 3.679, 7.487], [1.602, 2.765, 8.072], [-4.775, 2.762, 8.082], [-1.59, 2.773, 8.101], [-1.515, 2.891, 10.028], [-4.612, 2.762, 9.998], [1.071, 2.537, 10.156], [-3.041, 2.857, 11.928], [-0.627, 4.22, 11.977], [-0.634, 1.479, 11.991], [1.944, 2.963, 12.09], [1.071, 4.258, 14.118], [1.089, 1.491, 14.099], [3.477, 2.873, 14.17], [-1.47, 2.818, 14.043], [-4.488, 2.952, 16.271], [-2.178, 4.234, 16.266], [0.23, 2.857, 16.236], [-2.163, 1.489, 16.28], [1.769, 2.855, 18.423], [-0.547, 1.496, 18.402], [-2.936, 2.859, 18.431], [-0.55, 4.263, 18.377], [-1.288, 2.927, 20.487], [0.997, 4.236, 20.538], [3.399, 2.876, 20.523], [1.025, 1.481, 20.553]]}}], "notes_on_the_results": {"notes": ["the search could add or remove atoms at the chemical potentials given, as if from a reservoir, and the interface energy includes what that gained; had the two crystals been their only source, with pure elements left over, the same cells would give 1.91 J/m², or less if those elements reacted in turn"]}, "run_times": ["structure search with the learned potential PET-MAD, 2 runs (79 to 137 atoms): 454 to 786 s each on 16 vCPUs (AMD EPYC).", "r²SCAN relaxation in our DFT code, 2 runs (79 to 137 atoms): 120 to 657 s each on 16 vCPUs (Intel Xeon).", "r²SCAN single point in our DFT code (137 atoms): 696 s on 16 vCPUs (Intel Xeon).", "r²SCAN single point in our DFT code (79 atoms): 87 s on 16 vCPUs (AMD EPYC)."]}